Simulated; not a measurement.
{"formula": "NaVSi2O6", "space_group": "C2/c", "property": "relaxed structure and ground state", "method": {"name": "revPBE+D3", "program": "dft", "in_general": "The crystal is relaxed with density functional theory in a plane-wave PAW code, using revPBE+D3, with spin. That is revPBE, a GGA functional, with the D3(BJ) correction for dispersion forces. DFT starts from a learned potential's guess (PET-MAD or PET-OMat) where that lies near the starting structure, and from the starting structure too where the guess goes far. A few collinear magnetic orders are tried wherever a moment survives, and the relaxation keeps the starting symmetry unless such an order lowers it. All this is at 0 K, for perfectly ordered crystals, without zero-point energy, spin–orbit coupling or a Hubbard U."}, "structure": {"cell": {"a": 9.684, "b": 8.679, "c": 5.27, "beta": 105.68}, "sites": [["Na", "4e", 0, 0.1935, 0.25], ["V", "4e", 0, 0.5921, 0.25], ["Si", "8f", 0.2088, 0.0929, 0.7634], ["O", "8f", 0.1159, 0.4156, 0.147], ["O", "8f", 0.1375, 0.26, 0.6859], ["O", "8f", 0.1466, 0.0164, 0.9978]], "relaxed_in": "revPBE+D3", "starting_structure": "a measured one from the Crystallography Open Database", "before_relaxation": {"space_group": "C2/c", "cell": {"a": 9.634, "b": 8.741, "c": 5.296, "beta": 106.9}, "sites": [["Na", "4e", 0, 0.1986, 0.25], ["V", "4e", 0, 0.5949, 0.25], ["Si", "8f", 0.2082, 0.0906, 0.7608], ["O", "8f", 0.1153, 0.4205, 0.144], ["O", "8f", 0.139, 0.2569, 0.6946], ["O", "8f", 0.1476, 0.0092, 0.9868]]}}, "values": {"volume_Å3_per_atom": 10.66, "density_g_per_cm3": 3.52, "formation_energy_eV_per_atom": -2.479, "band_gap_eV": 0.37, "least_direct_gap_eV": 0.37, "magnetic_order": "antiferromagnetic", "net_spin_moment_μB_per_formula_unit": 0.0, "largest_atomic_spin_moment_μB": 1.45}, "measured": ["Measured at 296 K: a = 9.634 Å, b = 8.741 Å, c = 5.296 Å and β = 106.90° (Ohashi et al., Acta Crystallographica C, 1994; COD 2010143). The relaxed volume is 0.1% smaller. In the measured cell, the relaxed fractional coordinates put every atom within 0.09 Å of its measured place."], "notes_on_the_results": {"notes": ["Relaxed NaVSi₂O₆: space group C2/c, 20 atoms in the primitive cell, 10.66 Å³ per atom, 3.52 g/cm³", "Neighbours: Na has 8 O at 2.37 to 2.68 Å. V has 6 O (2 at 1.94, 2 at 2.06 and 2 at 2.09 Å) [VO₆ octahedron, angles 84 to 97°]. Si has 4 O at 1.61 to 1.66 Å [SiO₄ tetrahedron, angles 105 to 117°]. O1 has 1 Si at 1.64 Å, 2 V at 2.06 and 2.09 Å and 1 Na at 2.37 Å. O2 has 1 Si at 1.61 Å, 1 V at 1.94 Å (Si–O–V 145°) and 1 Na at 2.39 Å. O3 has 2 Si at 1.65 and 1.66 Å (137° apart) and 2 Na at 2.46 and 2.68 Å. The shortest Na–Si distance is 3.04 Å, V–V 3.08 Å, Si–Si 3.09 Å, Na–V 3.23 Å and V–Si 3.26 Å.", "Formation energy: −2.479 eV per atom, from bcc Na (space group Im-3m), bcc V (space group Im-3m), Si (space group Fd-3m) and O₂ molecules.", "Magnetism: antiferromagnetic, with no net moment. Spins are opposed in all of the V–V pairs at 3.08 Å. The spins form alternating (001) layers, 2.5 Å apart. The moments within atomic spheres, whose radii are about 0.4 of each atom's shortest bond and so grow with it, are V ±1.45 μB.", "This is the lowest state found from 11 collinear starts. On the structure relaxed from parallel spins, rougher runs with fewer k-points give the states these energies in meV per V, by the share of V–V pairs that are opposed: parallel, 0; none at 3.09 Å and half at 5.55 Å, +2.7; half at 3.09 Å and none at 5.55 Å, +3.4; half at 3.09 Å and half at 5.55 Å, +3.8; all at 3.09 Å and half at 5.55 Å, +7.2; this order (all at 3.09 Å and all at 5.55 Å), +7.9. With each relaxed and with the full k-points, this state lies 13.0 meV per V below parallel spins. The list leaves out further states, from +4.3 up. In the list, the state at 0 is a metal.", "Band gap (revPBE+D3): 0.37 eV, direct, at the zone-boundary point k = (1, 0, 0). The valence bands are as high at a point near k = (0, 0.67, 0), to within 0.01 eV. Here k is in the reciprocal axes of the conventional cell."]}, "run_times": {"this_calculation": ["revPBE+D3 single point, 6 runs (20 atoms): from 7 s (90 k-points, light settings) to 16 s (90 k-points, spin-polarised, light settings) on 4 vCPUs (AMD EPYC), summing to 64 s.", "revPBE+D3 single point, 12 runs (spin-polarised): from 7 s (40 atoms, 54 k-points, light settings) to 34 s (40 atoms, 112 k-points) on 16 vCPUs, summing to 3.0 min.", "revPBE+D3 relaxation, 5 runs (spin-polarised): from 11 s (20 atoms, 175 k-points, 2 steps) to 26 s (40 atoms, 50 k-points, 7 steps) on 16 vCPUs, summing to 1.7 min.", "revPBE+D3 single point with band energies, 2 runs (20 atoms, 224 k-points, spin-polarised): 35 s (bands at 22 k-points) and 60 s (bands at 185 k-points) on 16 vCPUs (AMD EPYC).", "s-dftd3, D3 dispersion energies at several volumes (20 atoms): 1 s on 4 vCPUs (AMD EPYC).", "Together these used 1.8 vCPU-hours."]}}